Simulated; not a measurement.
{"formula": "C12H8Cl2N2O4S", "space_group": "P-1", "property": "effective masses", "method": {"name": "r²SCAN+rVV10 without spin–orbit coupling or phonons, as the bare bands' conductivity masses, averaged over each edge's carriers at 300 K", "program": "The DFT code and BoltzTraP2 26.3.1"}, "notes": ["A carrier's mass is the harmonic mean over directions.", "The distance to the next band is the least at one k-point, among the states within 0.1 eV of the edge.", "A density-of-states mass gives the effective density of states at 300 K, and can lie under the conductivity mass where a band isn't parabolic.", "Values are capped at 50 mₑ. A heavier mass is only rough, and the interpolation's noise can make it far too light.", "Coordinates of k are in the reciprocal axes of the conventional cell.", "The remaining notes are on the crystal's structure and ground state.", "In a crystal of molecules, the gap in r²SCAN+rVV10 was typically 35 to 45% narrower than by G₀W₀ in our tests."], "structure": {"cell": {"a": 7.993, "b": 8.265, "c": 10.519, "alpha": 76.4, "beta": 90.26, "gamma": 86.92}, "sites": [["C", "2i", 0.0189, 0.2269, 0.2026], ["C", "2i", 0.042, 0.9318, 0.7738], ["C", "2i", 0.0364, 0.9454, 0.1738], ["C", "2i", 0.1606, 0.2633, 0.1271], ["C", "2i", 0.1765, 0.9799, 0.0969], ["C", "2i", 0.2372, 0.1376, 0.0752], ["C", "2i", 0.2894, 0.4371, 0.3997], ["C", "2i", 0.3144, 0.3614, 0.5313], ["C", "2i", 0.4063, 0.3997, 0.3115], ["C", "2i", 0.4514, 0.2527, 0.578], ["C", "2i", 0.4349, 0.7805, 0.5132], ["C", "2i", 0.4558, 0.7107, 0.6459], ["H", "2i", -0.0113, 0.8225, 0.1914], ["H", "2i", 0.045, 0.675, 0.7608], ["H", "2i", 0.152, 0.9595, 0.7145], ["H", "2i", 0.1849, 0.5261, 0.3672], ["H", "2i", 0.2397, 0.8863, 0.0547], ["H", "2i", 0.3664, 0.7385, 0.7158], ["H", "2i", 0.47, 0.1986, 0.6815], ["H", "2i", 0.4985, 0.458, 0.1261], ["O", "2i", 0.0918, 0.5694, 0.1333], ["O", "2i", 0.2746, 0.5155, 0.9553], ["O", "2i", 0.3908, 0.1138, 0.8961], ["O", "2i", 0.5031, 0.2306, 0.0371], ["N", "2i", 0.3875, 0.1647, 0.9963], ["N", "2i", 0.3938, 0.4775, 0.1768], ["S", "2i", 0.2238, 0.4723, 0.0895], ["Cl", "2i", 0.1729, 0.4095, 0.6433], ["Cl", "2i", 0.2597, 0.9117, 0.4586]], "relaxed_in": "r²SCAN+rVV10", "starting_structure": "a measured one from the Crystallography Open Database"}, "values": {"electron_mass_mₑ": 18, "electron_masses_by_direction_mₑ": {"at 2° from a": 6.7, "at 5° from b": "over 50", "normal to the ab plane": "over 50"}, "electron_density_of_states_mass_mₑ": 11, "effective_density_of_conduction_states_at_300_K_per_cm3": 8.7e+20, "conduction_bottom_at": "zone-boundary point k = (0, 0.5, 0.5)", "distance_to_the_next_conduction_band_eV": 0.02, "hole_mass_mₑ": 19, "hole_masses_by_direction_mₑ": {"along b": 7.3, "at 24° from [101]": "over 50", "at 11° from [10−1]": "over 50"}, "hole_density_of_states_mass_mₑ": 12, "effective_density_of_valence_states_at_300_K_per_cm3": 1e+21, "valence_top_at": "zone-boundary point k = (0, 0, 0.5)", "distance_to_the_next_valence_band_eV": 0.09}, "ground_state": {"method": "r²SCAN+rVV10", "program": "dft", "energy_above_hull_meV_per_atom": 424, "magnetic_order": "none"}, "notes_on_the_results": {"notes": ["Electrons, whose edge lies at the zone-boundary point k = (0, 0.5, 0.5): 6.67 mₑ at 2° from a, 61 at 5° from b and 1100 normal to the ab plane, with a harmonic mean of 17.9. Their density-of-states mass, with all bands and valleys, is 10.6 mₑ. At the edge's own wavevector, the next band lies 0.09 eV higher. Among the states within 0.1 eV of the edge, that vertical distance falls to about 0.02 eV.", "Holes, whose edge lies at the zone-boundary point k = (0, 0, 0.5): 7.27 mₑ along b, 78 at 24° from [101] and 190 at 11° from [10−1], with a harmonic mean of 19.3. Their density-of-states mass, with all bands and valleys, is 11.9 mₑ. At the edge's own wavevector, the next band lies 0.22 eV lower. Among the states within 0.1 eV of the edge, that vertical distance falls to about 0.09 eV.", "The remaining notes are on the crystal's structure and ground state.", "Its volume ends 6% smaller than in the measured structure from which it began. The calculation leaves out thermal and zero-point expansion."], "on_the_method": {"known_error": "We have no test on crystals of molecules or on bands as narrow as its electrons' and holes', whose masses depend strongly on the functional, and whose real carriers often hop as small polarons."}}, "run_times": {"this_property": ["r²SCAN+rVV10 single point with band energies, 5 runs (58 atoms, 18 k-points): from 6 s (bands at 1 k-point) to 2.0 min (bands at 320 k-points) on 16 vCPUs, summing to 5.4 min.", "BoltzTraP2, band interpolation and Boltzmann transport (58 atoms, 6 bands, 210 irreducible k-points): 2 s on 4 vCPUs (AMD EPYC).", "Together these used 86 vCPU-minutes."]}}